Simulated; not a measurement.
{"formula": "Cs2GaH3P4O14", "space_group": "P2_1/c", "property": "electric field gradients and quadrupole couplings", "method": {"name": "r²SCAN", "program": "dft", "known_error": "In our tests on 74 crystals, 83 quadrupole couplings of various elements lay typically 10% from the measured ones, and within 25% four times in five, though small ones can be far off."}, "notes": ["The gradients are for atoms at rest. Vzz is the tensor's principal value of largest size. A coupling is the size of eQVzz/h, for the isotope's tabulated quadrupole moment Q (Stone, IAEA, INDC(NDS)-0833, 2021). A site's number counts its element's sites in the structure's order.", "Our tests had no ²H. Where water or a CH₃, NH₃ or NH₄ group turns, a measured coupling is an average, and can be far smaller.", "The remaining notes are on the crystal's structure and ground state.", "The gap in r²SCAN is typically 20 to 30% too narrow, by our tests."], "caution": "Some of these results are doubtful; see the notes after them.", "values": {"sites": {"Cs": {"Vzz_1e21_V_per_m2": -4.97, "asymmetry": 0.32, "isotope": "133Cs", "quadrupole_coupling_size_MHz": 0.412, "highest_NQR_line_MHz": 0.087}, "Ga": {"Vzz_1e21_V_per_m2": 1.32, "asymmetry": 0.46, "Vzz_axis": "at 52° to its shortest bond (to O)", "isotope": "69Ga", "quadrupole_coupling_size_MHz": 5.45, "highest_NQR_line_MHz": 2.82}, "H1": {"Vzz_1e21_V_per_m2": 0.47, "asymmetry": 0.57, "isotope": "2H", "quadrupole_coupling_size_MHz": 0.033, "highest_NQR_line_MHz": 0.029}, "H2": {"Vzz_1e21_V_per_m2": 2.26, "asymmetry": 0.12, "isotope": "2H", "quadrupole_coupling_size_MHz": 0.156, "highest_NQR_line_MHz": 0.122}, "P1": {"Vzz_1e21_V_per_m2": 5.65, "asymmetry": 0.83}, "P2": {"Vzz_1e21_V_per_m2": 5.11, "asymmetry": 0.28}, "O1": {"Vzz_1e21_V_per_m2": 9.9, "asymmetry": 0.38, "isotope": "17O", "quadrupole_coupling_size_MHz": 6.13, "highest_NQR_line_MHz": 1.79}, "O2": {"Vzz_1e21_V_per_m2": 11.4, "asymmetry": 0.79, "isotope": "17O", "quadrupole_coupling_size_MHz": 7.03, "highest_NQR_line_MHz": 1.93}, "O3": {"Vzz_1e21_V_per_m2": 9.57, "asymmetry": 0.36, "isotope": "17O", "quadrupole_coupling_size_MHz": 5.93, "highest_NQR_line_MHz": 1.74}, "O4": {"Vzz_1e21_V_per_m2": 10.1, "asymmetry": 0.46, "isotope": "17O", "quadrupole_coupling_size_MHz": 6.24, "highest_NQR_line_MHz": 1.8}, "O5": {"Vzz_1e21_V_per_m2": 13.0, "asymmetry": 0.46, "isotope": "17O", "quadrupole_coupling_size_MHz": 8.06, "highest_NQR_line_MHz": 2.33}, "O6": {"Vzz_1e21_V_per_m2": 9.26, "asymmetry": 0.67, "isotope": "17O", "quadrupole_coupling_size_MHz": 5.73, "highest_NQR_line_MHz": 1.6}, "O7": {"Vzz_1e21_V_per_m2": 8.59, "asymmetry": 0.04, "isotope": "17O", "quadrupole_coupling_size_MHz": 5.32, "highest_NQR_line_MHz": 1.59}}}, "structure": {"cell": {"a": 5.089, "b": 7.975, "c": 17, "beta": 100.11}, "sites": [["Cs", "4e", 0.0208, 0.0938, 0.6357], ["Ga", "2a", 0, 0, 0], ["H", "2d", 0.5, 0, 0.5], ["H", "4e", 0.3443, 0.6866, 0.232], ["P", "4e", 0.3363, 0.5672, 0.6746], ["P", "4e", 0.4683, 0.224, 0.958], ["O", "4e", 0.1254, 0.0212, 0.1159], ["O", "4e", 0.2085, 0.7275, 0.7064], ["O", "4e", 0.2, 0.2055, 0.9841], ["O", "4e", 0.3033, 0.6409, 0.4864], ["O", "4e", 0.4381, 0.1395, 0.8714], ["O", "4e", 0.4738, 0.5899, 0.0545], ["O", "4e", 0.4725, 0.0373, 0.2424]], "relaxed_in": "r²SCAN", "starting_structure": "a calculated one from the Materials Project"}, "ground_state": {"method": "r²SCAN", "program": "dft", "energy_above_hull_meV_per_atom": 0, "magnetic_order": "none"}, "notes_on_the_results": {"notes": ["By Löwdin's projections, Ga's p orbital along the axis of Vzz holds 0.42 electrons, and the two across it 0.42 each on average. These counts move charge from anions to cations, so they compare only between sites with like neighbours, and to about 0.03 electron. In our tests an imbalance of under 0.2 electron followed the gradient poorly.", "Where the asymmetry is near 1, Vzz's sign and axis say little."]}, "run_times": {"this_property": ["r²SCAN single point with electric field gradients (48 atoms, 64 k-points): 23 s on 16 vCPUs (AMD EPYC).", "r²SCAN single point (48 atoms, 64 k-points): 33 s on 16 vCPUs (AMD EPYC).", "Together these used 15 vCPU-minutes."]}}